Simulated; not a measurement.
{"formula": "Bi14O16(SeO4)5", "space_group": "C2", "property": "point defect", "of": {"defect": "interstitial O"}, "method": {"name": "r²SCAN supercell at one k-point, searched from several starting structures in PBEsol, corrected for its size, and set against HSE06's band edges", "program": "VASP 6.6.1, with our DFT code for the band edges and the permittivity, and pydefect 0.10.1 for the correction", "known_error": "This sort of defect wasn't checked systematically, but donors' levels deeper than 0.1 eV were 0.4 eV from measured ones on average, and anion vacancies' 0.6 eV; formation energies were 0.5 eV off for Schottky and Frenkel pairs, nearly all in halides, and a like calculation of neutral oxygen vacancies was 0.8 eV off."}, "notes": ["Charges from +2 to −2 were calculated, in a supercell of 110 atoms whose images lie 10.1 Å apart. There, at one mean-value k-point, away from Γ, VASP relaxed 19 defect structures with PBEsol, and then, with r²SCAN, the best at each charge that the defect held. A relaxation stops, often at its first step in the second functional, once it is predicted to gain under 4 meV more in the first or 8 meV in the second, and that gain is counted. One that runs out of steps may have up to 50 meV left. The size correction (after Kumagai and Oba) uses a static permittivity of 22 to 47 by axis.", "Each charge's spin was chosen at a k-point that splits degenerate levels, and in PBEsol unless another came close there, so a higher one may be the true one. Only its likeliest places were calculated, so a lower one may have been missed. Only the nearest neighbours are listed, so longer bonds may be left out. In such a compound of Bi, HSE06's gap may be too wide as well as too narrow, and the levels' depths err with it. The edges' error also passes into the formation energies of charged states, and of those with a shallow or localised carrier.", "The remaining notes are on the crystal's structure and ground state.", "With spin–orbit coupling a gap in r²SCAN is usually too narrow, so it needn't be nearer the real one than the gap without."], "caution": "Some of these results are doubtful; see the notes after them.", "values": {"host_band_gap_eV": 3.86, "stable_charges": [1, 0, -2], "further_charges_may_be_stable": true, "transition_levels": [{"charges": "+1/0", "above_valence_band_eV": 0.98, "below_conduction_band_eV": 2.88}, {"charges": "0/-2", "above_valence_band_eV": 1.52, "below_conduction_band_eV": 2.34}], "formation_energy_with_fermi_level_at_valence_band_top_eV": {"+1": 0.15, "0": 1.12, "-1": 2.84, "-2": 4.17}, "formation_energy_with_fermi_level_in_mid_gap_eV": 0.31, "growth_for_these_energies": {"chemical_potentials_from_elements_at_0_K_eV": {"O": -0.29}, "in_equilibrium_with": ["solid Bi₁₀O₁₂(SeO₄)₃ (structure by analogy)", "solid Bi₂O₂(SeO₃) from the Materials Project"]}, "unpaired_electrons": {"+1": 1, "0": 0, "-2": 0}}, "structure": {"cell": {"a": 35.095, "b": 5.72, "c": 8.316, "beta": 101.44}, "sites": [["Bi", "4c", 0.0262, 0.0028, 0.3217], ["Bi", "4c", 0.0513, 0.499, 0.6129], ["Bi", "4c", 0.1021, 0.4945, 0.2621], ["Bi", "4c", 0.1314, 0.9895, 0.5538], ["Bi", "4c", 0.1788, 0.0031, 0.2172], ["Bi", "4c", 0.2107, 0.5707, 0.5323], ["Bi", "4c", 0.2441, 0, 0.8178], ["Se", "2a", 0, 0.4949, 0], ["Se", "4c", 0.0796, 0.0038, 0.938], ["Se", "4c", 0.1682, 0.5238, 0.893], ["O", "2b", 0, 0.2317, 0.5], ["O", "2b", 0, 0.7249, 0.5], ["O", "4c", 0.0132, 0.3366, 0.8538], ["O", "4c", 0.0356, 0.6575, 0.1016], ["O", "4c", 0.0443, 0.8658, 0.8116], ["O", "4c", 0.0669, 0.1319, 0.0991], ["O", "4c", 0.0732, 0.2731, 0.4307], ["O", "4c", 0.0778, 0.7592, 0.4444], ["O", "4c", 0.0967, 0.1939, 0.823], ["O", "4c", 0.1139, 0.8183, 0.0203], ["O", "4c", 0.1344, 0.5819, 0.7304], ["O", "4c", 0.1479, 0.2227, 0.3695], ["O", "4c", 0.1519, 0.7395, 0.3828], ["O", "4c", 0.1575, 0.4089, 0.0602], ["O", "4c", 0.1938, 0.7643, 0.9525], ["O", "4c", 0.1997, 0.9244, 0.6181], ["O", "4c", 0.1992, 0.3426, 0.8296], ["O", "4c", 0.2295, 0.7376, 0.3308], ["O", "4c", 0.232, 0.2197, 0.3066]], "relaxed_in": "r²SCAN", "starting_structure": "a guess, made by putting other elements into another crystal's structure, and relaxing or resizing it with learned potentials"}, "ground_state": {"method": "r²SCAN", "program": "our DFT code", "energy_above_hull_meV_per_atom": 0, "magnetic_order": "none"}, "notes_on_the_results": {"notes": ["Aligned by the mean electrostatic potential, HSE06's valence-band top lies 0.54 eV below r²SCAN's, and its conduction-band bottom 0.29 eV above r²SCAN's, whose gap is 3.03 eV with the supercell's settings. These values leave out spin–orbit coupling, which narrows the ground state's gap by 0.38 eV. Unless it is said below, a deep level stays put while those edges move, so its depth changes by that edge's shift.", "The level (0/−2) takes more than one electron at once (negative U), and there the charge −1 lies 0.19 eV higher.", "At a charge of −2, it has 3 Bi at 2.22 to 2.27 Å and 1 O at 2.60 Å, and one O atom has moved 0.9 Å away from it. At a charge of 0, it has 1 O at 1.50 Å, and one O atom has moved 0.7 Å off its site. At a charge of +1, with one unpaired electron and 85% of the atoms' spin on two O, it has 1 O at 1.35 Å. At a charge of +2, it has 1 O at 1.40 Å, and 3 O atoms have moved 0.6 to 0.7 Å off their sites.", "By these energies the crystal can't form from O₂ at 1000 K and 1 bar (−1.10 eV for O), so the growth that needs the least of that gas is taken, whether or not it is the best. From its element at 0 K, whatever else that would form, it costs 0.29 eV less.", "At a charge of 0 the defect can capture an electron from the conduction-band bottom, which frees 2.14 eV. Its luminescence isn't settled, since with the atoms held the charge of −1 didn't stay on the defect, so these numbers are only for information. The atoms then rearrange, by 23.7 amu^½ Å in mass-weighted distance, and give 2.11 eV to phonons, so the emission peaks at 0.03 eV. Of that relaxation, 0.11 eV is the correction for the cell's size, mostly for the ions' polarisation beyond it. The motion and its forces are only those within the cell. An atom moves by 1.5 Å or more, so that distance is too long if a like site lies nearer. By the forces that set off that motion, the phonons' mean energy is 7 meV, and so the Huang–Rhys factor is 299. That makes the band 0.29 eV wide at half its height in the cold, and 0.78 eV at 300 K. The two states' parabolas cross 0.00 eV up, which is the classical barrier to capture without light. Any error in HSE06's gap passes into these energies. This capture is at the level (0/−1), 1.72 eV above the valence-band top and 2.14 eV below the conduction-band bottom. That isn't among the levels above, since the state at a charge of −1 misses being stable by 0.19 eV where it comes nearest. In that state, with one unpaired electron and 42% of the atoms' spin on one O, it has 3 Bi at 2.25 to 2.31 Å and 2 O at 2.46 to 2.69 Å, and one O atom has moved 0.7 Å away from it.", "At a charge of 0 at least one starting structure didn't settle, or rearranged the whole cell, and is left out.", "At a charge of +2, but for the move of the valence-band top to HSE06's, holes are bound hardly more deeply than in the perfect crystal, if at all, and may lie on the host. So that charge isn't counted. Whether a charge more positive than +1 is stable isn't known, since that turns on an energy that this method can't give.", "These numbers aren't settled, and are only for information. With the Fermi level at the valence-band top, the formation energy came out at −0.22 eV at a charge of +2. Counted from the valence-band top, the runs put the level (+2/+1) at 0.37 eV.", "With the Fermi level less than 1.77 eV below the conduction-band bottom its energy is below zero, so it would form until it had pushed the Fermi level back.", "The remaining notes are on the crystal's structure and ground state.", "The ground state's band edges weren't searched for again with spin–orbit coupling, so its gap with that may be too wide.", "Without spin–orbit coupling, a wide gap in r²SCAN of an oxide of Bi is typically within about 10% of the measured edge of absorption."]}, "run_times": {"this_property": ["Our DFT code, r²SCAN single point (55 atoms, 60 k-points): 39 s on 16 vCPUs (AMD EPYC).", "Our DFT code, HSE06 single point with band energies (55 atoms, 15 k-points, bands at 3 k-points): 7.6 min on 32 vCPUs (AMD EPYC).", "Our DFT code, r²SCAN single point with band energies (55 atoms, 25 k-points, bands at 4 k-points): 28 s on 16 vCPUs (AMD EPYC).", "Our DFT code, r²SCAN DFPT Γ-point phonons, permittivity and Born charges with their ground state (55 atoms, 15 k-points, further k-points of its own for the field's response): 10 min on 16 vCPUs (AMD EPYC).", "Our DFT code, r²SCAN DFPT Γ-point phonons with their ground state (55 atoms, 60 k-points): 51 min on 16 vCPUs (AMD EPYC).", "pydefect, finite-size charge corrections, 25 runs: 2 to 13 s each on 4 vCPUs, summing to 1.7 min.", "Its runs, timed or not, include those on the perfect crystal, and any on an element, but not those behind its hull of competing phases."]}}